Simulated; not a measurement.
{"formula": "VPd6Te", "space_group": "P4/mmm", "property": "plasma frequency and Fermi velocity", "method": {"name": "r²SCAN", "program": "The DFT code and BoltzTraP2 26.3.1", "known_error": "In our tests on 28 metals, its plasma frequencies missed the measured ones by 13% in the median and were mostly too high, most of all in the magnets Fe and FeSn, at 1.7 and 2.6 times the measured."}, "notes": ["BoltzTraP2 interpolated the bands from 3600 irreducible k-points. The sums over the Fermi surface are at 300 K, without spin–orbit coupling. The plasma frequency is Drude's, unscreened. All electrons are taken to have one mean free path λ, which isn't calculated. Correlations that make electrons heavier are left out.", "These are the figures of the magnetic order that is given, and can change much with that order.", "The remaining notes are on the crystal's structure and ground state.", "r²SCAN can give a metal moments that are too large, or that the real one lacks, and can choose the wrong order."], "caution": "The crystal's structure or ground state is in some doubt; see the notes after the results.", "values": {"plasma_frequency_eV": 3.06, "rms_fermi_velocity_1e5_m_per_s": 2.76, "resistivity_times_mean_free_path_1e-16_ohm_m2": 16.6, "lowest_plasma_frequency_eV": 2.82, "highest_plasma_frequency_eV": 3.18, "resistivity_times_mean_free_path_along_best_axis_1e-16_ohm_m2": 15.0, "resistivity_times_mean_free_path_along_worst_axis_1e-16_ohm_m2": 21.0}, "structure": {"cell": {"a": 3.959, "c": 7.997}, "sites": [["V", "1a", 0, 0, 0], ["Pd", "1c", 0.5, 0.5, 0], ["Pd", "1d", 0.5, 0.5, 0.5], ["Pd", "4i", 0, 0.5, 0.2336], ["Te", "1b", 0, 0, 0.5]], "relaxed_in": "r²SCAN", "starting_structure": "a calculated one from the Alexandria database"}, "ground_state": {"method": "r²SCAN", "program": "dft", "energy_above_hull_meV_per_atom": 54, "magnetic_order": "antiferromagnetic", "kind_of_order_is_decided_in_this_method": false}, "notes_on_the_results": {"notes": ["The plasma frequency is 3.18 eV in the ab plane and 2.82 along c, with a root mean square of 3.06. On their own k-mesh, these sums have 0.74 states per eV and atom at the Fermi level.", "The resistivity times λ is 15.0 × 10⁻¹⁶ Ω m² in the ab plane and 21.0 along c, with a harmonic mean of 16.6.", "The remaining notes are on the crystal's structure and ground state.", "The magnetic order is undecided, since the lowest states are too close to rank with confidence."]}, "run_times": {"this_property": ["r²SCAN single point with band energies, 32 runs (16 atoms, 392 k-points, spin-polarised): from 34 s (bands at 40 k-points) to 1.7 min (bands at 300 k-points) on 16 vCPUs, summing to 36 min.", "BoltzTraP2, band interpolation and Boltzmann transport, 5 runs (16 atoms): from 4 s (22 bands, 40 irreducible k-points) to 18 s (24 bands, 1,326 irreducible k-points) on 4 vCPUs (Intel Xeon), summing to 39 s.", "BoltzTraP2, band interpolation and Boltzmann transport (16 atoms, 24 bands, 3,600 irreducible k-points): 81 s on 32 vCPUs (Intel Xeon).", "Together these used 10 vCPU-hours."]}}